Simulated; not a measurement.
{"formula": "YbOCl", "space_group": "R-3m", "property": "magnetic ground state among collinear orders", "method": {"name": "r²SCAN+rVV10", "program": "dft", "known_error": "On compounds of Ce, Yb and the actinides in our tests, it told rightly whether a magnet has a net moment or is an antiferromagnet in 29 of 41, and gave moments to 30 of 43 that have no magnetic order."}, "notes": ["The moments are spins alone, and a site's is that within a sphere whose radius is about 0.4 of its atom's shortest bond.", "The values with spin–orbit coupling rest on a further run, with no atom moved and the spins started along c. All the others leave it out.", "r²SCAN binds trivalent Yb too weakly, by about 0.6 eV for each Yb atom beyond its usual error, and divalent YbCl₂ by 0.4, in our tests against measurement. It also puts Yb's filled 4f levels too high, which narrows the gap of a compound of divalent Yb or closes it.", "Beside the open 4f shell of trivalent Ce, Eu or Yb, the gap in r²SCAN+rVV10 usually opens at the 4f levels, and was 4 to 8 times too narrow in our tests on five oxides."], "caution": "Some of these results are doubtful; see the notes after them.", "values": {"magnetic_order": "ferromagnetic", "kind_of_order_is_decided_in_this_method": false, "net_moment_μB_per_formula_unit": 1.0, "magnetisation_T": 0.21, "site_moments_μB": {"Yb": 0.92, "O": 0.05}, "with_spin_orbit": {"sizes_of_spin_moments_μB": {"Yb": 0.85}, "net_spin_moment_μB_per_formula_unit": 0.91}, "without_it_on_the_same_k_points": {"sizes_of_spin_moments_μB": {"Yb": 0.92}, "net_spin_moment_μB_per_formula_unit": 1.0}, "list_of_orders": [{"order": "spins opposed in none of the Yb–Yb pairs at 3.53 Å, none at 5.12 Å and all at 6.37 Å", "energy_meV_per_magnetic_atom": -0.1}, {"order": "parallel spins", "energy_meV_per_magnetic_atom": 0}, {"order": "spins opposed in all of the Yb–Yb pairs at 3.53 Å, all at 5.12 Å and all at 6.37 Å", "energy_meV_per_magnetic_atom": 1.5}, {"order": "spins opposed in all of the Yb–Yb pairs at 3.53 Å, all at 5.12 Å and none at 6.37 Å", "energy_meV_per_magnetic_atom": 1.6}]}, "measured": ["Measured: saturation moment per atom 0.5667 μB (layered trigonal R-3m, single crystal, in a saturating field, in the basal plane, 1.8 K, vibrating sample magnetometry).", "Measured: saturation moment per atom 0.5333 μB (layered trigonal R-3m, single crystal, in a saturating field, along c, 1.8 K, vibrating sample magnetometry)."], "structure": {"cell": {"a": 3.71, "c": 27.546}, "sites": [["Yb", "6c", 0, 0, 0.1157], ["O", "6c", 0, 0, 0.1968], ["Cl", "6c", 0, 0, 0.3872]], "relaxed_in": "r²SCAN+rVV10", "starting_structure": "a calculated one from the Materials Project"}, "ground_state": {"method": "r²SCAN+rVV10", "program": "dft", "energy_above_hull_meV_per_atom": 0}, "notes_on_the_results": {"notes": ["By their coarse meshes of k-points, the list's energies can be several meV off.", "Only estimates put some other structures of this formula higher, so one may still be lower. They rest partly on a stored DFT result in the DFT code's r²SCAN, shifted by a fit to the scale of the DFT code's r²SCAN+rVV10, and partly on a structure that a learned potential relaxed, and DFT didn't.", "The magnetic order is undecided, since the lowest states are too close to rank with confidence. One of them has opposed spins and no net moment, and the values are for another.", "No state is clearly lower than this one, of those found from ten collinear starts. The list's distances and energies, per Yb, are from rougher runs with fewer k-points, on the structure relaxed from parallel spins. With the full k-points, and relaxed only where that promised a gain, the best other state lies 0.1 meV per Yb lower. That is so slight that parallel spins are shown by convention. The gap depends on the order: in r²SCAN+rVV10 and on the same k-points, another state, with opposed spins and no net moment, has a gap that is 0.08 eV wider. In the rougher runs, an opposed order at +2.9 meV per Yb has a gap in r²SCAN+rVV10 that is 0.18 eV wider than parallel spins'. The list leaves out further states, from +2.7 up."]}}